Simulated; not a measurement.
{"step": "H2O2* → 2 OH*", "face": "Co(0001)", "about": "Part of a network of reactions for the thermal atomic layer deposition of Co on itself. The slab was cut from the crystal at rev-vdW-DF2's lattice (a = 2.478, c = 4.003 Å), and is 6.0 Å thick, with its lowest 50% of atoms held. It's a magnet in rev-vdW-DF2, with up to 1.7 μB on an atom, and the learned potentials that proposed its structures take no spin. In rev-vdW-DF2's tests of this slab with Cl, CO and an adatom, a finer k-mesh than the energies' moved an energy of adsorption by up to 0.02 eV (1.2%), a wider cell (where the site was the same) by 0.01 eV (0.7%), and more held layers by 0.02 eV (0.9%), where the percentages are of those energies' mean size. r²SCAN+rVV10 makes the clean slab a stronger magnet than rev-vdW-DF2 does (1.80 μB an atom against 1.67), and can stand apart on it: counted from CH₄ and H₂, it puts a C atom 0.67 eV higher, against at most 0.13 on the pure metals without spin.", "method": "Plane-wave PAW DFT in our DFT code. rev-vdW-DF2 made the structures and vibrations, from starts that learned potentials proposed, and r²SCAN+rVV10, optB88-vdW and RPBE are single points on those structures. optB88-vdW is close kin to rev-vdW-DF2, so their agreement shows little, and RPBE has no dispersion, so it binds large fragments too weakly. A star marks what is adsorbed. Each fragment is alone in its cell on a clean face, where a film that grows is crowded and rough. Energies are electronic, with no zero-point energy unless they say so. The slab is Co64, with its lowest 32 atoms held, in a cell of 0.85 nm² by 22.5 Å, with a dipole correction. Its k-mesh is 2×2 shifted for structures and 3×3 shifted for energies, which are extrapolated from a Gaussian smearing of 0.2 eV. Each energy had a search for lower electronic states. rev-vdW-DF2's also tested for a magnet, and the other methods have spin only where it found one. Wavenumbers are with the slab held still, so by the reduced mass the stretch of a bond to one of its atoms is too low, by up to about half where that atom is much the lighter. Reactants and products are each at their lowest found, and apart, from runs that aren't among those timed here. Free molecules and solids were relaxed in rev-vdW-DF2 too, in cells and meshes of their own, and each method has one cutoff for them and the slab. Atoms count as bonded within 1.22 times the sum of their covalent radii plus 0.1 Å, and hollows of different stacking aren't told apart.", "search": "The learned potential PET-MAD began 18 scans and 40 guesses with the bonds half made, and refined the lowest, which it also tried at 24 other places. Another learned potential climbed from 32 copies of the lowest tops. DFT tried 1 of the lowest paths, and a lower one may exist. Moves between sites and conformers are taken to be faster than the step. One calculator jumped between all these structures, which is the likely cause of any warning on its trajectory's energy.", "known_errors": ["Against 15 barriers of small molecules on Ru, Rh, Ir and NiAl, derived from measurements (three are those of functionals that match molecular beams, one of them RPBE), the mean absolute error was 0.41 eV (46% of the mean size) in rev-vdW-DF2, 0.50 (55%) in r²SCAN+rVV10, 0.35 (39%) in optB88-vdW and 0.16 (18%) in RPBE. On average rev-vdW-DF2 put the 7 from the gas 0.56 eV (77%) too low, the 5 splittings on the surface 0.29 eV (31%) too low and the 3 recombinations 0.28 eV (22%) too high. In rev-vdW-DF2, 29 differences between them of over 0.2 eV (0.87 on average) were 58% off, and 86% had the right sign. So rev-vdW-DF2 missed our pass mark (0.2 eV and 25%, with differences under 50% off and 85% right in sign). RPBE met it. Trends between faces are barely tested. No measured case had a halogen, a precursor or a large ligand, or was on Mo or a silicide.", "A random 162 steps were searched again on PET-MAD alone, about three times as hard and from another seed. In rev-vdW-DF2 its top was over 0.1 eV lower (about 14% of a typical barrier) in 24, and that much higher in 11. Only 10 of the lower ones were converged saddles that lead to the products, and those were at most 0.5 eV lower.", "As a test of the program alone, VASP made r²SCAN+rVV10 single points on the same structures for 1099 steps of smaller fragments without spin. Its barriers differed from our DFT code's by a mean 0.004 eV (0.6% of their mean size), and by at most 0.03."], "outcome": "On the lowest proposed path DFT couldn't converge this step's saddle, so the barrier is only an estimate, which may be too high or too low. The top is no stationary point: DFT relaxed it with its reacting coordinates held where PET-MAD's path was highest, and with springs on any other bond within the adsorbate that was about to part. Its distances from the slab were held too, as a first relaxation slid away from that point or was otherwise unsound. ", "reaction_energy_eV": {"rev-vdW-DF2": -4.02, "r²SCAN+rVV10": -4.69, "optB88-vdW": -4.03, "RPBE": -3.54, "range": "1.15 eV, 28% of their mean size (0.67 eV without RPBE)", "signs": "agree"}, "in_rev-vdW-DF2": {"apart": {"H2O2*": "O to 1 Co", "OH*": "O to 3 Co"}, "at_the_top": {"bonds_to_the_slab_Å": {"O1–Co(s)": [1.85]}, "own_bonds_Å": {"O1–H2": 0.98, "O3–H4": 0.99}, "bader_charge_e": -0.29, "bader_charges_e": {"O1": -0.73, "H2": 0.57, "O3": -0.63, "H4": 0.5}, "work_function_eV": {"clean": 5.21, "with_it": 5.5}, "d_band_centre_of_the_bonded_atoms_when_clean_eV": -1.39, "moment_of_the_cell_μB": {"clean": 106.89, "with_it": 106.54}, "largest_move_of_a_slab_atom_Å": 0.15, "wavenumbers_cm-1": "262i 68i 2 48 153 166 409 534 924 1070 3437 3542", "structure_Å": "O1 0.00 0.00 1.97; H2 -0.78 0.42 2.39; O3 -0.03 -1.35 3.01; H4 -0.22 -2.01 2.30; Co(s) -0.17 -0.29 0.15"}}, "notes": ["No barrier was sought between the gas and its adsorbed state."], "run_times": ["a search for a fragment's poses with the learned potential PET-MAD (68 atoms): 395 s on 16 vCPUs (Intel Xeon).", "a search for a step's saddles with the learned potential PET-MAD (68 atoms): 2,406 s on 16 vCPUs (Intel Xeon).", "rev-vdW-DF2 search for a saddle and its ends in our DFT code, with the learned potential PET-MAD choosing the steps, 2 runs (68 atoms): 1,734 to 11,430 s each on 16 vCPUs (AMD EPYC, Intel Xeon).", "rev-vdW-DF2 relaxation of a slab in our DFT code (64 atoms): 82 s on 16 vCPUs (Intel Xeon).", "rev-vdW-DF2 single point on a slab in our DFT code, with a search for lower electronic states, 3 runs (64 to 68 atoms): 138 to 299 s each on 16 vCPUs (AMD EPYC, Intel Xeon).", "r²SCAN+rVV10 single point on a slab in our DFT code, with a search for lower electronic states, 2 runs (64 to 68 atoms): 241 to 633 s each on 16 vCPUs (AMD EPYC, Intel Xeon).", "optB88-vdW single point on a slab in our DFT code, with a search for lower electronic states, 2 runs (64 to 68 atoms): 277 to 298 s each on 16 vCPUs (AMD EPYC, Intel Xeon).", "RPBE single point on a slab in our DFT code, with a search for lower electronic states, 2 runs (64 to 68 atoms): 116 to 124 s each on 16 vCPUs (AMD EPYC).", "searches for saddles and their ends with a learned potential, and not DFT (68 atoms): 34 s on one shared H100.", "rev-vdW-DF2 relaxation of a held top in our DFT code, with the learned potential PET-MAD choosing the steps (68 atoms): 139 s on 16 vCPUs (AMD EPYC).", "rev-vdW-DF2 force constants of an adsorbate by finite differences in our DFT code (68 atoms): 1,614 s on 16 vCPUs (Intel Xeon)."]}